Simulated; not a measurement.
{"formula": "Li4FeSbTe2O12", "space_group": "P1", "property": "relaxed structure and formation energy", "method": {"name": "r²SCAN+U (U = 2.5 eV on Fe)", "program": "dft", "known_error": "On oxides and halides with a U in our tests, it missed measured formation enthalpies by 0.03 eV per atom and volumes by 1% on average. Its competing phases and elements may have used any of our builds. Put on one zero, their energies agreed within 0.13 meV per atom in nine of ten, but about one magnetic run in fifty ended in another state."}, "notes": ["A learned potential took the relaxation's first steps, and DFT finished it. No distortion of lower symmetry was looked for, except any that an order of spins or orbitals brings, so the crystal may be unstable against one.", "The values with spin–orbit coupling rest on a further run, with no atom moved and the spins started along c. All the others leave it out.", "The hull is built from a list of measured and predicted phases of these elements, in the same method. Most of those were relaxed by a learned potential and then loosely by DFT, which in a few left the potential's cell as it was.", "The energies of the metals with a U, and of O₂, F₂ and Cl₂, each have a shift that is fitted to measured formation enthalpies.", "A label such as Li1 counts that element's sites, in the structure's order.", "Our list of phases has no other structure of this formula, so none was compared.", "The relaxed crystal is itself among the listed phases, one from the Materials Project.", "In our tests on oxides, the gap in r²SCAN with a U missed measured ones by 0.5 eV on average, and was about as often too wide as too narrow.", "r²SCAN+U can choose the wrong magnetic order, or give one to a crystal that really has none."], "structure": {"cell": {"a": 5.086, "b": 5.362, "c": 7.401, "alpha": 85.91, "beta": 89.95, "gamma": 89.9}, "sites": [["Li", "1a", 0, 0, 0], ["Li", "1a", 0.0059, 0.0192, 0.5403], ["Li", "1a", 0.5015, 0.463, 0.9932], ["Li", "1a", 0.5078, 0.4831, 0.5358], ["Fe", "1a", 0.0044, 0.4387, 0.736], ["Sb", "1a", 0.5036, 0.92, 0.236], ["Te", "1a", 0.0046, 0.4215, 0.2342], ["Te", "1a", 0.5028, 0.9237, 0.7331], ["O", "1a", 0.1291, 0.3975, 0.9949], ["O", "1a", 0.1772, 0.0971, 0.2961], ["O", "1a", 0.2055, 0.7378, 0.6609], ["O", "1a", 0.3132, 0.2195, 0.6669], ["O", "1a", 0.3261, 0.5911, 0.2958], ["O", "1a", 0.3705, 0.9033, 0.984], ["O", "1a", 0.6414, 0.9052, 0.4822], ["O", "1a", 0.6721, 0.6068, 0.7826], ["O", "1a", 0.7001, 0.2263, 0.1541], ["O", "1a", 0.8132, 0.0964, 0.7837], ["O", "1a", 0.8166, 0.7251, 0.1554], ["O", "1a", 0.8761, 0.4038, 0.4708]], "relaxed_in": "r²SCAN+U (U = 2.5 eV on Fe)", "before_relaxation": {"source": "a calculated one from the Materials Project", "space_group": "P1", "cell": {"a": 5.178, "b": 5.428, "c": 7.513, "alpha": 86.32, "beta": 89.94, "gamma": 89.87}, "sites": [["Li", "1a", 0, 0, 0], ["Li", "1a", 0.0063, 0.0153, 0.5418], ["Li", "1a", 0.4994, 0.4528, 0.9878], ["Li", "1a", 0.5068, 0.4803, 0.5366], ["Fe", "1a", 0.0043, 0.4398, 0.7377], ["Sb", "1a", 0.5029, 0.9228, 0.2385], ["Te", "1a", 0.0036, 0.4255, 0.2363], ["Te", "1a", 0.5036, 0.925, 0.7361], ["O", "1a", 0.125, 0.3989, 0.9968], ["O", "1a", 0.1771, 0.1015, 0.2998], ["O", "1a", 0.2081, 0.736, 0.6659], ["O", "1a", 0.3109, 0.2203, 0.6733], ["O", "1a", 0.3245, 0.5954, 0.2997], ["O", "1a", 0.3709, 0.9054, 0.9866], ["O", "1a", 0.6404, 0.9094, 0.4849], ["O", "1a", 0.6757, 0.6095, 0.7832], ["O", "1a", 0.6989, 0.2294, 0.1564], ["O", "1a", 0.8122, 0.1004, 0.7841], ["O", "1a", 0.8167, 0.7297, 0.1576], ["O", "1a", 0.8775, 0.4093, 0.474]]}}, "values": {"formation_energy_eV_per_atom": -1.728, "energy_above_hull_meV_per_atom": 23, "band_gap_eV": 2.39, "density_g_per_cm3": 5.38, "volume_Å3_per_atom": 10.07, "magnetic_order": "antiferromagnetic", "kind_of_order_is_decided_in_this_method": true, "net_moment_μB_per_formula_unit": 0.0, "formation_energy_with_spin_orbit_eV_per_atom": -1.719, "band_gap_with_spin_orbit_eV": 2.4, "dimensions_of_bonding": 3, "is_polar": true, "nearest_neighbours_Å": {"Te–O": 1.86, "Li–O": 1.9, "Fe–O": 1.95, "Sb–O": 1.95}, "neighbours": {"Li1 and Li4": "6 O at 1.90 to 2.46 Å [LiO₆ octahedron, uneven bonds, angles 69 to 119°]", "Li2": "6 O at 1.98 to 2.19 Å [LiO₆ octahedron, uneven bonds, angles 78 to 110°]", "Li3": "6 O (3 at 1.90 to 1.96 and 3 at 2.45 to 2.55 Å) [2 more O at 2.99 to 3.03 Å]", "Fe": "6 O at 1.95 to 2.09 Å [FeO₆ octahedron, angles 83 to 98°]", "Sb": "6 O at 1.95 to 2.02 Å [SbO₆ octahedron, angles 86 to 95°]", "Te1 and Te2": "6 O at 1.86 to 1.99 Å [TeO₆ octahedron, angles 85 to 95°]", "O1, O3 and O8": "1 Te at 1.89 to 1.92 Å, 2 Li (1 at 1.90 to 1.98 and 1 at 2.16 to 2.29 Å) and 1 Fe at 1.95 to 2.02 Å", "O2, O5, O6, O7, O9 and O11": "1 Te at 1.94 to 1.99 Å, 1 Sb at 1.95 to 2.02 Å and 2 Li (1 at 1.96 to 2.05 and 1 at 2.30 to 2.55 Å)", "O4, O10 and O12": "1 Te at 1.86 to 1.89 Å, 2 Li at 1.90 to 2.19 Å and 1 Fe at 2.05 to 2.09 Å"}, "shortest_distances_of_other_pairs_Å": {"Li–Fe": 2.76, "Li–Sb": 3.08, "Li–Li": 3.38}, "lowest_mixture_of_other_formulas": [{"formula": "Li2TeO4", "space_group": "P4_122", "share_of_atoms": 0.525, "formation_energy_eV_per_atom": -1.764, "structure_is_from": "the Materials Project"}, {"formula": "LiSbO3", "space_group": "Pnna", "share_of_atoms": 0.25, "formation_energy_eV_per_atom": -1.942, "structure_is_from": "the Materials Project"}, {"formula": "Fe2TeO6", "space_group": "P4_2/mnm", "share_of_atoms": 0.225, "formation_energy_eV_per_atom": -1.507, "structure_is_from": "the Materials Project"}], "energy_above_that_mixture_meV_per_atom": 23}, "notes_on_the_results": {"notes": ["Through its 6 O, each Li shares faces with 0 to 1 Fe, 0 to 1 Sb and 0 to 1 Te, edges with 0 to 2 Fe, 0 to 2 Sb and 0 to 3 Te, and corners with 6 Li (Li–O–Li 112 to 128°), 0 to 2 Fe, 0 to 2 Sb and 0 to 3 Te. Through its 6 O, Fe shares a face with 1 Li, edges with 3 Li, and corners with 3 Li and 6 Te. Through its 6 O, Sb shares a face with 1 Li, edges with 3 Li, and corners with 3 Li and 6 Te. Through its 6 O, Te1 shares a face with 1 Li, edges with 3 Li, and corners with 3 Li, 2 Fe and 4 Sb. Through its 6 O, Te2 shares a face with 1 Li, edges with 3 Li, and corners with 3 Li, 4 Fe and 2 Sb.", "The formation energy is relative to bcc Li, Fe's fitted energy, rhombohedral Sb, trigonal Te and O₂'s fitted energy.", "Occupations of the d shells' natural orbitals, out of 1 for each spin, with U = 2.5 eV on Fe: Fe, majority 1.00 × 3, 0.99 × 2 and minority 0.24, 0.22, 0.11, 0.09 × 2.", "Whether the band gap is direct is left open, since the calculated cell, of 40 atoms, is nearly 4 copies of a smaller one, whose bands it folds together."]}, "run_times": {"relaxation_and_ground_state": ["The learned potential PET-OMat, first guess at the structure, which DFT may not use (20 atoms): 16 s on 4 vCPUs (AMD EPYC).", "r²SCAN+U single point, 16 runs (spin-polarised): from 5 s (20 atoms, 54 k-points, light settings) to 46 s (20 atoms, 192 k-points) on 16 vCPUs, summing to 5.1 min.", "r²SCAN+U single point (20 atoms, 54 k-points, light settings): 32 s on 4 vCPUs (Intel Xeon).", "r²SCAN+U relaxation (20 atoms, 54 k-points, spin-polarised, 6 steps): 41 s on 16 vCPUs (Intel Xeon).", "r²SCAN+U single point with band energies, 3 runs (40 atoms, spin-polarised): from 11 s (16 k-points, bands at 12 k-points) to 2.6 min (96 k-points, bands at 68 k-points) on 16 vCPUs, summing to 4.7 min.", "r²SCAN+U+SOC single point with band energies (40 atoms, 16 k-points, bands at 12 k-points): 28 s on 16 vCPUs (AMD EPYC).", "Together these used 3.0 vCPU-hours."]}}